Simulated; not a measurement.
{"molecule": "ReO2(OMe)", "what": "How methoxodioxorhenium ionises, takes up an electron and breaks into ions, in the gas", "formula": "CH3O3Re", "ligands": {"OMe": "methoxo"}, "about": "Each species is calculated as one molecule in vacuum, in its lowest form found. Molecules are chosen to fill series, and some have never been made.", "series": ["The ions of MO2(OMe), in the gas", "The ions of ReO2X, in the gas", "The ions of ReOₙ(OMe), in the gas", "Ions by the loss of O from MO2(OMe), in the gas", "Ions by the loss of O from ReO2X, in the gas", "Ions by the loss of O from ReOₙ(OMe), in the gas", "Ions by the loss of OMe from MO2(OMe), in the gas", "Ions by the loss of X from ReO2X, in the gas", "Ions by the loss of OMe from ReOₙ(OMe), in the gas"], "method": {"program": "PySCF 2.15.1, with density fitting. Our own code converges most of its orbitals, by direct minimisation, moves the atoms, and does some of its sums in a faster order.", "structures": "Relaxed in ωB97X-D3(BJ) and def2-TZVP (def2-SVP on C and H past 12 atoms), with core potentials beyond Kr, and with diffuse s and p functions for an anion. Differences of its forces gave the harmonic vibrations. Hirshfeld's charges and spins rest on spherical, spin-restricted Hartree–Fock atoms in their ground configurations, with fractional fillings.", "search": "A neutral's shapes, conformers and spins were searched with the learned potential OrbMol-v2, and then with DFT. Each ion was relaxed in its likely spins, first in def2-SVP, from the neutral's structure, from forms that the potential proposed and, with up to 8 atoms, from stretched and bent ones. It's the lowest form that any start reached, even if its bonds changed. Other isomers weren't searched for, and may lie lower.", "energies": "Differences of single points on those structures, with all electrons and scalar relativity (X2C), in x2c-TZVPPall with diffuse s, p and d functions (on H, x2c-TZVPall with a diffuse s). Each electronic state is the lowest found in ωB97X-D3(BJ), and the other methods start from it. Open shells are unrestricted, and so is a singlet where that was found to lower it. The main method is ωB97M-V, whose VV10 term is added after convergence, and B2GP-PLYP is a double hybrid. Each species has the spin that is lowest in ωB97M-V, unless all three other functionals put another lower. PBE0, and r²SCAN more so, tend to spread a hole or an extra electron too widely, which makes such ions too stable. An anion counts only if it holds its electron, in ωB97M-V and at its own structure, since the energy of one that doesn't depends on the basis.", "CCSD(T)": "On BHandHLYP's determinant of the same state, in x2c-QZVPPall with diffuse s to f functions (on H, x2c-TZVPPall with diffuse s and p). The empty orbitals are cut to the natural ones with fillings over about 10⁻⁴, and MP2 adds the rest. The valence is correlated, with the outer core of groups 1 to 12 and the filled d shell of groups 13 and 14. It isn't extrapolated to a complete basis.", "shared_terms": "Every method's value includes the same spin–orbit shift, from two-component X2C with Boettger's screening, in a split-valence basis, with 30% exact and 70% non-collinear Slater exchange, whose spin part is scaled where a transition metal's spin would otherwise change. In tests that scaling itself lowered a state by up to 0.14 eV (2% of an ionisation energy), and which states had it isn't recorded. The shift can also miss much of a degenerate level's lowering, which matters most in small radicals of heavy metals. Adiabatic values and thresholds are for 0 K, with the same unscaled zero-point energies. Vertical ones have none. An affinity is positive where the anion lies below the neutral.", "neutrals_whose_search_was_refined_in_PBE0-D3(BJ)_in_dft": ["OCH3"]}, "checks_against_measurements": ["On 24 measured vertical ionisation energies of transition metals' compounds (d⁰ and d¹⁰ halides and oxides, metallocenes and two carbonyls), ωB97M-V is off by a mean of 0.22 eV (2.3%), which passes the limit of 5% that was set beforehand, as do its trends. It had no case like this one, so this counts as unchecked.", "On 23 measured adiabatic ionisation energies of transition metals' compounds (small oxides, carbonyls, Cp compounds and three monofluorides), ωB97M-V is off by a mean of 0.22 eV (2.9%), which passes the limit of 5% that was set beforehand, as do its trends. It had no case like this one, so this counts as unchecked.", "On 36 measured adiabatic electron affinities of transition metals' compounds (mostly oxides and carbonyls, with only two halides), ωB97M-V is off by a mean of 0.20 eV (9.8%), which passes the limit of 12% that was set beforehand, as do its trends. It had no case like this one, so this counts as unchecked.", "On 14 measured vertical detachment energies (two thirds of them of metal halides' closed-shell anions), ωB97M-V is off by a mean of 0.13 eV (2.7%), but that is too few to judge. It gave no value for 1 more. Its mean signed error is -2.0%, and its largest is 0.22 eV. Its differences between related molecules are 17% off, and 5 of the 5 that are clearly not zero have the right sign. The other methods' mean errors are PBE0-D3(BJ) 11.1% on 14, r²SCAN-D4 15.0% on 14, B2GP-PLYP-D3(BJ) 5.4% on 14, CCSD(T) 1.2% on 14.", "On 16 measured thresholds of dissociative ionisation (of halomethanes, three hydrides and three carbonyls), ωB97M-V is off by a mean of 0.25 eV (2.1%), which passes the limit of 3% that was set beforehand, as do its trends. It had no case like this one, so this counts as unchecked.", "Vertical affinities and the other thresholds have no check of their own."], "check_of_the_search": "120 of these molecules, of up to 25 atoms, were drawn at random and calculated again from other starts, with twice the search. Of 63 main-group ones, 59 kept their ionisation energies and adiabatic affinity within 0.05 eV (about 0.5% of an ionisation energy), and in 1 a value changed by over 0.2 eV or only one search found the ion. Of 57 with a transition metal, 54 kept their ionisation energies and adiabatic affinity within 0.05 eV (about 0.5% of an ionisation energy), and in none a value changed by over 0.2 eV or only one search found the ion.", "check_in_a_second_code": "Psi4 1.11 repeated ωB97M-V's single points for 56 small molecules drawn at random, from its own first guess and with no search for the electronic state. Of 99 adiabatic ionisation energies and affinities, 88 agree within 0.02 eV (about 0.2% of an ionisation energy, or 1% of an affinity), and 9 differ by over 0.1 eV. In 8 of those Psi4's total energies are the higher, as they would be if it stopped in a higher state. The median difference is 0.3 meV. ", "doubts": ["Some of these results are doubtful; see the notes after them."], "ionisation": {"vertical_ionisation_energy": {"eV": {"ωB97M-V": 9.37, "PBE0-D3(BJ)": 9.15, "r²SCAN-D4": 8.97, "B2GP-PLYP-D3(BJ)": 9.33, "CCSD(T)": 9.18}, "agreement": "They agree on its sign, and span 0.40 eV (4% of ωB97M-V's).", "of_which_eV": {"spin–orbit": 0.07}}, "adiabatic_ionisation_energy": {"eV": {"ωB97M-V": 9.16, "PBE0-D3(BJ)": 8.94, "r²SCAN-D4": 8.77, "B2GP-PLYP-D3(BJ)": 8.89, "CCSD(T)": 9.03}, "agreement": "They agree on its sign, and span 0.39 eV (4% of ωB97M-V's).", "of_which_eV": {"zero-point": 0.01, "spin–orbit": 0.03}}, "the_ion's_relaxation_from_the_neutral's_structure_in_ωB97M-V_eV": -0.17, "the_orbital_that_is_emptied_in_ωB97M-V": {"percent_on": {"Re 5d": 62, "Re 6s": 29, "O 2p": 8}, "rms_radius_Å": 1.4, "without_that_electron_it_is_a": "doublet"}}, "attachment": {"vertical_electron_affinity": {"eV": {"ωB97M-V": 1.08, "PBE0-D3(BJ)": 1.04, "r²SCAN-D4": 0.92, "B2GP-PLYP-D3(BJ)": 0.81, "CCSD(T)": 0.89}, "agreement": "They agree on its sign, and span 0.27 eV (25% of ωB97M-V's).", "of_which_eV": {"spin–orbit": -0.02}}, "adiabatic_electron_affinity": {"eV": {"ωB97M-V": 1.71, "PBE0-D3(BJ)": 1.64, "r²SCAN-D4": 1.57, "B2GP-PLYP-D3(BJ)": 1.48, "CCSD(T)": 1.61}, "agreement": "They agree on its sign, and span 0.23 eV (13% of ωB97M-V's).", "of_which_eV": {"zero-point": 0.04, "spin–orbit": -0.04}}, "anion's_vertical_detachment_energy": {"eV": {"ωB97M-V": 2.37, "PBE0-D3(BJ)": 2.28, "r²SCAN-D4": 2.11, "B2GP-PLYP-D3(BJ)": 2.16, "CCSD(T)": 2.2}, "agreement": "They agree on its sign, and span 0.26 eV (11% of ωB97M-V's).", "of_which_eV": {"spin–orbit": -0.13}}, "the_ion's_relaxation_from_the_neutral's_structure_in_ωB97M-V_eV": -0.61, "the_extra_electron's_orbital_in_the_relaxed_anion_in_ωB97M-V": {"percent_on": {"Re 5d": 72, "O 2p": 20, "beyond the free atoms' filled and partly filled shells": 5}, "rms_radius_Å": 1.4, "note": "One of the two states is a broken-symmetry singlet, which can make this orbital too local.", "without_that_electron_it_is_a": "singlet"}}, "breaking": {"a_threshold_is": "The least energy that an electron has to bring, for two parts at rest in their lowest forms. An ion can appear later than that, since no barrier or rate of breaking is calculated, and attachment happens only at the molecule's resonances, which aren't calculated either. A negative threshold means that the step gives out energy. To break a bond into neutrals or an ion pair, an electron usually has to excite the molecule first, which can take several eV more than the energy given. Only the breaks that are listed were calculated, and another, such as one within a ligand or the loss of H2 or HX, may need less.", "breaks": [{"parts": [{"species": "ReO(OMe)", "name": "methoxooxorhenium", "spins": {"ReO(OMe)": "triplet", "ReO(OMe)⁺": "quartet", "ReO(OMe)⁻": "doublet"}, "in_ωB97M-V_eV": {"adiabatic ionisation energy": 8.21, "adiabatic electron affinity": 1.62}}, {"species": "O", "name": "oxygen atom", "spins": {"O": "triplet", "O⁺": "quartet", "O⁻": "doublet"}, "in_ωB97M-V_eV": {"adiabatic ionisation energy": 13.79, "adiabatic electron affinity": 1.47}}], "thresholds": [{"bond dissociation energy at 0 K": "ReO2(OMe) → ReO(OMe) + O", "eV": {"ωB97M-V": 6.75, "PBE0-D3(BJ)": 6.83, "r²SCAN-D4": 7.22, "B2GP-PLYP-D3(BJ)": 7.17, "CCSD(T)": 7.0}, "agreement": "They agree on its sign, and span 0.47 eV (7% of ωB97M-V's).", "of_which_eV": {"zero-point": -0.09, "spin–orbit": -0.04}}, {"dissociative ionisation": "e⁻ + ReO2(OMe) → ReO(OMe)⁺ + O + 2 e⁻", "eV": {"ωB97M-V": 14.96, "PBE0-D3(BJ)": 14.76, "r²SCAN-D4": 15.06, "B2GP-PLYP-D3(BJ)": 15.17, "CCSD(T)": 15.01}, "agreement": "They agree on its sign, and span 0.41 eV (3% of ωB97M-V's).", "of_which_eV": {"zero-point": -0.09, "spin–orbit": 0.04}, "dissociation_energy_of_ReO2(OMe)⁺_into_these_in_ωB97M-V_eV": 5.8}, {"dissociative ionisation": "e⁻ + ReO2(OMe) → ReO(OMe) + O⁺ + 2 e⁻", "eV": {"ωB97M-V": 20.54, "PBE0-D3(BJ)": 20.66, "r²SCAN-D4": 20.91, "B2GP-PLYP-D3(BJ)": 20.82, "CCSD(T)": 20.5}, "agreement": "They agree on its sign, and span 0.41 eV (2% of ωB97M-V's).", "of_which_eV": {"zero-point": -0.09, "spin–orbit": -0.04}, "dissociation_energy_of_ReO2(OMe)⁺_into_these_in_ωB97M-V_eV": 11.38}, {"dissociative attachment": "e⁻ + ReO2(OMe) → ReO(OMe)⁻ + O", "eV": {"ωB97M-V": 5.13, "PBE0-D3(BJ)": 5.26, "r²SCAN-D4": 5.68, "B2GP-PLYP-D3(BJ)": 5.53, "CCSD(T)": 5.28}, "agreement": "They agree on its sign, and span 0.55 eV (11% of ωB97M-V's).", "of_which_eV": {"zero-point": -0.13, "spin–orbit": -0.17}, "dissociation_energy_of_ReO2(OMe)⁻_into_these_in_ωB97M-V_eV": 6.84}, {"dissociative attachment": "e⁻ + ReO2(OMe) → ReO(OMe) + O⁻", "eV": {"ωB97M-V": 5.28, "PBE0-D3(BJ)": 5.46, "r²SCAN-D4": 5.73, "B2GP-PLYP-D3(BJ)": 5.8, "CCSD(T)": 5.6}, "agreement": "They agree on its sign, and span 0.52 eV (10% of ωB97M-V's).", "of_which_eV": {"zero-point": -0.09, "spin–orbit": -0.04}, "dissociation_energy_of_ReO2(OMe)⁻_into_these_in_ωB97M-V_eV": 6.99}, {"ion pair": "e⁻ + ReO2(OMe) → ReO(OMe)⁺ + O⁻ + e⁻", "eV": {"ωB97M-V": 13.49, "PBE0-D3(BJ)": 13.39, "r²SCAN-D4": 13.57, "B2GP-PLYP-D3(BJ)": 13.8, "CCSD(T)": 13.62}, "agreement": "They agree on its sign, and span 0.41 eV (3% of ωB97M-V's).", "of_which_eV": {"zero-point": -0.09, "spin–orbit": 0.04}}]}, {"parts": [{"species": "ReO2", "name": "rhenium dioxide", "spins": {"ReO2": "quartet", "ReO2⁺": "triplet", "ReO2⁻": "triplet"}, "in_ωB97M-V_eV": {"adiabatic ionisation energy": 9.34, "adiabatic electron affinity": 2.61}}, {"species": "OCH3", "name": "methoxy radical", "spins": {"OCH3": "doublet", "OCH3⁺": "singlet", "OCH3⁻": "singlet"}, "in_ωB97M-V_eV": {"adiabatic ionisation energy, to OCH3⁺ (rearranged)": 7.17, "adiabatic electron affinity": 1.46}, "notes": ["OCH3⁺ has 1 stretched or broken C–H bond (1.89 Å) and 1 new O–H contact at a bonding distance (0.98 Å).", "In the search's def2-SVP, the lowest form with the neutral's bonds is a triplet 3.5 eV higher, which may not be a minimum."]}], "thresholds": [{"bond dissociation energy at 0 K": "ReO2(OMe) → ReO2 + OCH3", "eV": {"ωB97M-V": 4.82, "PBE0-D3(BJ)": 4.62, "r²SCAN-D4": 4.71, "B2GP-PLYP-D3(BJ)": 5.05, "CCSD(T)": 4.89}, "agreement": "They agree on its sign, and span 0.43 eV (9% of ωB97M-V's).", "of_which_eV": {"zero-point": -0.17, "spin–orbit": 0.03}}, {"dissociative ionisation": "e⁻ + ReO2(OMe) → ReO2⁺ + OCH3 + 2 e⁻", "eV": {"ωB97M-V": 14.16, "PBE0-D3(BJ)": 13.92, "r²SCAN-D4": 13.88, "B2GP-PLYP-D3(BJ)": 14.01, "CCSD(T)": 14.07}, "agreement": "They agree on its sign, and span 0.28 eV (2% of ωB97M-V's).", "of_which_eV": {"zero-point": -0.16, "spin–orbit": -0.01}, "dissociation_energy_of_ReO2(OMe)⁺_into_these_in_ωB97M-V_eV": 5.0}, {"dissociative ionisation": "e⁻ + ReO2(OMe) → ReO2 + OCH3⁺ (rearranged) + 2 e⁻", "eV": {"ωB97M-V": 11.99, "PBE0-D3(BJ)": 11.98, "r²SCAN-D4": 12.15, "B2GP-PLYP-D3(BJ)": 12.22, "CCSD(T)": 12.03}, "agreement": "They agree on its sign, and span 0.24 eV (2% of ωB97M-V's).", "of_which_eV": {"zero-point": -0.06, "spin–orbit": 0.03}, "dissociation_energy_of_ReO2(OMe)⁺_into_these_in_ωB97M-V_eV": 2.83}, {"dissociative attachment": "e⁻ + ReO2(OMe) → ReO2⁻ + OCH3", "eV": {"ωB97M-V": 2.21, "PBE0-D3(BJ)": 2.26, "r²SCAN-D4": 2.43, "B2GP-PLYP-D3(BJ)": 2.6, "CCSD(T)": 2.42}, "agreement": "They agree on its sign, and span 0.39 eV (18% of ωB97M-V's).", "of_which_eV": {"zero-point": -0.18, "spin–orbit": -0.02}, "dissociation_energy_of_ReO2(OMe)⁻_into_these_in_ωB97M-V_eV": 3.92}, {"dissociative attachment": "e⁻ + ReO2(OMe) → ReO2 + OCH3⁻", "eV": {"ωB97M-V": 3.35, "PBE0-D3(BJ)": 3.24, "r²SCAN-D4": 3.32, "B2GP-PLYP-D3(BJ)": 3.55, "CCSD(T)": 3.34}, "agreement": "They agree on its sign, and span 0.31 eV (9% of ωB97M-V's).", "of_which_eV": {"zero-point": -0.2, "spin–orbit": 0.03}, "dissociation_energy_of_ReO2(OMe)⁻_into_these_in_ωB97M-V_eV": 5.07}, {"ion pair": "e⁻ + ReO2(OMe) → ReO2⁻ + OCH3⁺ (rearranged) + e⁻", "eV": {"ωB97M-V": 9.38, "PBE0-D3(BJ)": 9.63, "r²SCAN-D4": 9.87, "B2GP-PLYP-D3(BJ)": 9.78, "CCSD(T)": 9.56}, "agreement": "They agree on its sign, and span 0.49 eV (5% of ωB97M-V's).", "of_which_eV": {"zero-point": -0.07, "spin–orbit": -0.02}}]}], "notes": ["In ωB97M-V the lowest dissociative ionisation here is e⁻ + ReO2(OMe) → ReO2 + OCH3⁺ (rearranged) + 2 e⁻, at 11.99 eV. It's the lowest in the other methods too.", "Of the thresholds given, the lowest whose ion keeps its own bonds is e⁻ + ReO2(OMe) → ReO2⁺ + OCH3 + 2 e⁻, at 14.16 eV.", "In ωB97M-V the lowest dissociative attachment here is e⁻ + ReO2(OMe) → ReO2⁻ + OCH3, at 2.21 eV. It's the lowest in the other methods too."]}, "structures": [{"species": "ReO2(OMe)", "spin": "singlet", "spins_relaxed": ["singlet", "triplet"], "starts_relaxed": {"by the learned potential": 50, "by DFT": 10}, "in_ωB97X-D3(BJ)": {"parts": [{"part": "Re", "count": 1, "Hirshfeld_charge_e": 0.61}, {"part": "O", "count": 2, "distances_Å": {"Re–O": 1.683}, "Hirshfeld_charge_e": -0.3}, {"part": "OMe", "count": 1, "distances_Å": {"Re–O": 1.821}, "Hirshfeld_charge_e": -0.02}], "angles_degrees": {"O–Re–O": [115, 120, 124]}, "zero_point_energy_eV": 1.317, "harmonic_wavenumbers_cm⁻¹": "74 82 85 237 247 322 607 1042 1097 1175 1184 1200 1484 1500 1503 3072 3161 3166", "atoms_Å": "Re 0.000 0.000 0.000; O 0.777 -1.472 -0.254; O -0.474 0.806 -1.398; C -0.186 0.548 3.041; O -0.329 0.722 1.639; H -1.183 0.500 3.481; H 0.349 1.413 3.436; H 0.365 -0.367 3.263"}}, {"species": "ReO2(OMe)⁺", "spin": "doublet", "⟨S²⟩_in_ωB97M-V": 0.75, "starts_relaxed": {"by the learned potential": 22, "by DFT": 7}, "in_ωB97X-D3(BJ)": {"parts": [{"part": "Re", "count": 1, "Hirshfeld_charge_e": 1.12, "Hirshfeld_spin": 0.91}, {"part": "O", "count": 2, "distances_Å": {"Re–O": 1.662}, "Hirshfeld_charge_e": -0.15, "Hirshfeld_spin": 0.04}, {"part": "OMe", "count": 1, "distances_Å": {"Re–O": 1.773}, "Hirshfeld_charge_e": 0.19, "Hirshfeld_spin": 0.02}], "angles_degrees": {"O–Re–O": [111, 117, 118]}, "zero_point_energy_eV": 1.323, "harmonic_wavenumbers_cm⁻¹": "57 93 107 235 280 355 582 1087 1104 1152 1161 1166 1472 1477 1483 3098 3211 3219", "atoms_Å": "Re 0.000 0.000 0.000; O 0.951 -1.272 -0.491; O -1.354 0.128 -0.956; C -0.568 -0.046 3.123; O -0.207 0.250 1.743; H -1.645 -0.195 3.154; H -0.272 0.829 3.699; H -0.014 -0.932 3.427"}}, {"species": "ReO2(OMe)⁻", "spin": "doublet", "⟨S²⟩_in_ωB97M-V": 0.75, "spins_relaxed": ["doublet", "quartet"], "starts_relaxed": {"by the learned potential": 26, "by DFT": 8}, "in_ωB97X-D3(BJ)": {"parts": [{"part": "Re", "count": 1, "Hirshfeld_charge_e": 0.24, "Hirshfeld_spin": 0.83}, {"part": "O", "count": 2, "distances_Å": {"Re–O": 1.721}, "Hirshfeld_charge_e": -0.46, "Hirshfeld_spin": 0.04}, {"part": "OMe", "count": 1, "distances_Å": {"Re–O": 1.935}, "Hirshfeld_charge_e": -0.33, "Hirshfeld_spin": 0.09}], "angles_degrees": {"O–Re–O": [117, 118, 125]}, "zero_point_energy_eV": 1.275, "harmonic_wavenumbers_cm⁻¹": "62 91 140 220 235 285 568 926 1010 1123 1175 1192 1475 1495 1503 2983 3034 3048", "atoms_Å": "Re 0.000 0.000 0.000; O 0.583 -1.587 -0.321; O -0.125 1.258 -1.167; C 0.451 0.946 2.765; O -0.458 0.430 1.830; H -0.067 1.083 3.726; H 0.855 1.918 2.453; H 1.301 0.270 2.930"}}], "notes_on_the_results": {"doubts": ["CCSD(T) is unsure, since its triples move it by 0.64 eV for e⁻ + ReO2(OMe) → ReO(OMe) + O⁺ + 2 e⁻ (and over 0.6 eV for 1 more threshold).", "The singlet of ReO2⁺ lies too close to its triplet to be sure of its spin.", "In the reference determinant of B2GP-PLYP-D3(BJ), ReO2(OMe)⁺ at the neutral's structure is a mixture of spins (⟨S²⟩ is 0.93, against 0.75 for a pure doublet), which makes B2GP-PLYP-D3(BJ) less sure.", "In ωB97M-V, ReO2(OMe) at the anion's structure is a mixture of spins (⟨S²⟩ is 0.32, against 0.00 for a pure singlet), and no energy is corrected for that."]}, "run_times": ["search over shapes, conformers and spins, with the learned potential OrbMol-v2, 3 runs (3 to 8 atoms): 13 to 46 s each on 4 vCPUs (AMD EPYC).", "ωB97X-D3(BJ) relaxations of a neutral species, with its vibrations, and its single points in four functionals and with spin–orbit coupling, and its ions at that structure, its Hartree–Fock orbitals and its dipole in small fields, in PySCF (8 atoms): 938 s on 8 vCPUs (AMD EPYC).", "CCSD(T) in a quadruple-zeta basis, in PySCF, 12 runs (7 to 8 atoms): 307 to 1,769 s each on 16 vCPUs (AMD EPYC, Intel Xeon).", "search over the ions' shapes, conformers and spins, with the learned potential OrbMol-v2, 4 runs (3 to 8 atoms): 18 to 35 s each on 4 vCPUs (AMD EPYC).", "ωB97X-D3(BJ) relaxations of a cation, with its vibrations, and its single points in four functionals and with spin–orbit coupling, in PySCF (8 atoms): 581 s on 8 vCPUs (AMD EPYC).", "ωB97X-D3(BJ) relaxations of an anion, with its vibrations, and its single points in four functionals and with spin–orbit coupling, in PySCF (8 atoms): 1,662 s on 8 vCPUs (AMD EPYC).", "ωB97X-D3(BJ) relaxations of a neutral species, with its vibrations, and its single points in four functionals and with spin–orbit coupling, and its ions at that structure, its Hartree–Fock orbitals and its dipole in small fields, in PySCF, 4 runs (1 to 7 atoms): 36 to 2,052 s each on 4 vCPUs (AMD EPYC).", "ωB97X-D3(BJ) relaxations of a cation, with its vibrations, and its single points in four functionals and with spin–orbit coupling, in PySCF, 4 runs (1 to 7 atoms): 7 to 686 s each on 4 vCPUs (AMD EPYC, Intel Xeon).", "ωB97X-D3(BJ) relaxations of an anion, with its vibrations, and its single points in four functionals and with spin–orbit coupling, in PySCF, 4 runs (1 to 7 atoms): 10 to 738 s each on 4 vCPUs (AMD EPYC, Intel Xeon).", "CCSD(T) in a quadruple-zeta basis, in PySCF, 6 runs (1 to 5 atoms): 5 to 30 s each on 4 vCPUs (AMD EPYC).", "CCSD(T) in a quadruple-zeta basis, in PySCF, 6 runs (3 atoms): 143 to 251 s each on 8 vCPUs (AMD EPYC, Intel Xeon).", "a repeat of a neutral's Hartree–Fock orbitals, in PySCF (8 atoms): 22 s on 16 vCPUs (AMD EPYC).", "a repeat of two charges' ωB97M-V single points, for the orbital between them, in PySCF (8 atoms): 117 s on 8 vCPUs (AMD EPYC)."]}